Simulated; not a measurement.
{"formula": "C12H10Cl2Cu2N2", "space_group": "P2_1/c", "property": "band gap under pressure", "method": {"name": "r²SCAN+rVV10, from cells of slightly less and more volume with the shape and atoms relaxed, at 0 K", "program": "dft", "known_error": "In our tests of r²SCAN on nine mostly stiff crystals without moments, the gap's dE/d ln V was on average 1.0 eV from the measured one and its dE/dP 7 meV per GPa, though a soft crystal's error per GPa can be many times that."}, "notes": ["The remaining notes are on the crystal's structure and ground state.", "r²SCAN binds monovalent Cu in halides too weakly against divalent Cu and the metal, by 0.3 to 0.5 eV for each Cu atom in our tests against measurement. So it makes the real CuCl, CuBr and CuI unstable, and halides with less Cu too stable.", "r²SCAN+rVV10 puts Cu's and Ag's filled d levels too high, so such a compound's gap is typically 0.6 to 1.1 eV too narrow, and can close."], "structure": {"cell": {"a": 3.643, "b": 14.876, "c": 10.673, "beta": 93.97}, "sites": [["N", "4e", 0.1864, 0.1884, 0.4773], ["H", "4e", 0.0985, 0.7076, 0.1943], ["H", "4e", 0.1564, 0.6281, 0.6738], ["H", "4e", 0.2311, 0.0075, 0.1259], ["H", "4e", 0.42, 0.1508, 0.1902], ["H", "4e", 0.4623, 0.1839, 0.6523], ["Cu", "4e", 0.2415, 0.0601, 0.4479], ["C", "4e", 0.0152, 0.2418, 0.3892], ["C", "4e", 0.0182, 0.6665, 0.5983], ["C", "4e", 0.0935, 0.0296, 0.0378], ["C", "4e", 0.125, 0.1246, 0.0124], ["C", "4e", 0.3031, 0.1803, 0.1034], ["C", "4e", 0.3279, 0.2284, 0.583], ["Cl", "4e", 0.2951, 0.5013, 0.1628]], "relaxed_in": "r²SCAN+rVV10", "starting_structure": "a measured one from the Crystallography Open Database"}, "values": {"gap_slope_with_pressure_meV_per_GPa": null, "gap_slope_with_log_volume_eV": null, "least_direct_gap_slope_with_log_volume_eV": null, "hydrostatic_bulk_modulus_GPa": null}, "ground_state": {"method": "r²SCAN+rVV10", "program": "dft", "energy_above_hull_meV_per_atom": 240, "band_gap_eV": 0.83, "magnetic_order": "none"}, "notes_on_the_results": {"notes": ["Under pressure the cell's shape doesn't follow smoothly, so the numbers that follow may be far off, and don't count as results. With 2% less and more volume (steps of 0.02 in ln V), and the shape and atoms relaxed, the pressure changes by +0.62 and −0.33 GPa, which is a bulk modulus of 23.7 GPa. Each 1% of volume changes a by 0.46%, b by −0.01% and c by 0.64%, and the angles too. The r²SCAN+rVV10 gap changes by +5 meV when squeezed and by +39 meV when stretched. Those make no single slope. The squeezed side alone gives a dE/d ln V of −0.25 eV and the stretched side 1.96, and neither counts as a result. The least direct gap changes by −20 meV when squeezed and by +19 meV when stretched, so its dE/d ln V is 0.98 eV and its dE/dP is −41.4 meV per GPa.", "The remaining notes are on the crystal's structure and ground state.", "Its volume ends 6% smaller than in the measured structure from which it began. The calculation leaves out thermal and zero-point expansion."]}, "run_times": {"this_property": ["r²SCAN+rVV10 relaxation in a fixed cell, 9 runs (56 atoms, 72 k-points): from 22 s (1 step) to 85 s (9 steps) on 16 vCPUs (AMD EPYC), summing to 9.6 min.", "r²SCAN+rVV10 single point with band energies, 3 runs (56 atoms, 56 k-points, bands at 32 k-points): 19 to 28 s each on 16 vCPUs (AMD EPYC), summing to 68 s.", "Together these used 2.9 vCPU-hours."]}}